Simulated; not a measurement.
{"formula": "ZnVO3", "space_group": "P-1", "property": "a calculation that gave no result", "of": {"calculation": "magnetocrystalline anisotropy", "settings": {"functional": "r2SCAN", "self-consistent": false}}, "method": {"name": "magnetocrystalline anisotropy, for the crystal as relaxed in r²SCAN+U (U = 1 eV on V)", "program": "dft"}, "notes": ["The remaining notes are on the crystal's structure and ground state.", "r²SCAN+U can choose the wrong magnetic order, or give one to a crystal that really has none.", "A U can give moments to a compound with one d electron that really has none, as it does the metal SrVO₃, and VO₂, whose ions really pair."], "caution": "The crystal's structure or ground state is in some doubt; see the notes after the results.", "structure": {"cell": {"a": 5.367, "b": 5.481, "c": 5.736, "alpha": 66.36, "beta": 65.74, "gamma": 68.37}, "sites": [["Zn", "2i", 0.0652, 0.4159, 0.2486], ["V", "2i", 0.2453, 0.9093, 0.1002], ["O", "2i", 0.0494, 0.7724, 0.956], ["O", "2i", 0.1964, 0.6537, 0.3959], ["O", "2i", 0.4051, 0.1369, 0.1559]], "relaxed_in": "r²SCAN+U (U = 1 eV on V)", "starting_structure": "a calculated one from the Alexandria database"}, "ground_state": {"method": "r²SCAN+U", "program": "dft", "energy_above_hull_meV_per_atom": 104, "magnetic_order": "ferromagnetic", "kind_of_order_is_decided_in_this_method": false}, "notes_on_the_results": {"notes": ["The anisotropy is not settled, since second variation couldn't be solved, and self-consistent runs alone aren't made for an order of so low a symmetry. The finest k-mesh has 125 points, with a smearing of 0.05 eV.", "The remaining notes are on the crystal's structure and ground state.", "Another structure of this formula, one built by analogy with a form of MgVO₃, in space group Cmcm, lies 99 meV per atom below the crystal.", "The magnetic order is undecided, since the lowest states are too close to rank with confidence.", "The gap depends on the order: in r²SCAN+U and on the same k-points, another state, with opposed spins and no net moment, has a gap that is 0.26 eV wider."]}, "run_times": {"this_calculation": ["r²SCAN single point with force-theorem magnetic anisotropy, stopped by an error (10 atoms, 80 k-points, spin-polarised): 20 s on 16 vCPUs (AMD EPYC).", "r²SCAN single point (10 atoms, 80 k-points, spin-polarised): 25 s on 4 vCPUs (AMD EPYC).", "r²SCAN single point (10 atoms, 5×5×5 k-mesh, spin-polarised): 13 s on 16 vCPUs (AMD EPYC).", "pymatgen, Ewald sums of magnetic dipoles: 1 s on 4 vCPUs (AMD EPYC).", "Together these used 11 vCPU-minutes."]}}